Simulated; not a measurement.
{"formula": "Ca3Ge2P4", "space_group": "P2_1/c", "property": "dielectric response", "method": {"name": "r²SCAN perturbation theory, at 0 K", "program": "dft", "known_error": "In our tests against measurements, in r²SCAN, electronic permittivities of main-group and closed-shell compounds were typically 4% too high (65 crystals), and static ones under 20 were 4% off (85, mostly measured at room temperature)."}, "notes": ["In our tests on crystals that have gaps under 1.5 eV and no Pb or Bi, the electronic permittivity was up to 40% off.", "The indices and the reflectance, at normal incidence, hold well below the gap and above the vibrations, and the polarisability is by Clausius and Mossotti's relation. A single permittivity is a mean over directions, and the single index and the reflectance follow from the mean electronic permittivity. The principal indices are listed lowest first, and the birefringence is their spread.", "Tensors have x along a and y in the plane of a and b, and a Born tensor is that of the atom at its site's listed position, with a row for each direction of the field. An element's sites are numbered in the structure's order.", "The listed frequencies are harmonic, at Γ and transverse, with each degenerate set given once. Stability away from Γ wasn't calculated."], "caution": "Some of these results are doubtful; see the notes after them.", "values": {"static_permittivity": 15.7, "electronic_permittivity": 9.2, "ionic_permittivity": 6.55, "refractive_index": 3.03, "principal_refractive_indices": [2.937, 3.005, 3.152], "birefringence": 0.215, "reflectance_below_the_gap": 0.254, "electronic_polarisability_Å3_per_formula_unit": 35.7, "static_permittivity_tensor": [[15.1, 0, -0.2], [0, 15.7, 0], [-0.2, 0, 16.5]], "electronic_permittivity_tensor": [[8.64, 0, -0.13], [0, 9.03, 0], [-0.13, 0, 9.92]], "born_charges_e": [{"site": "Ca1", "mean": 2.43, "tensor": [[3.14, -0.13, 0.02], [0.19, 1.8, -0.15], [-0.02, 0.26, 2.36]]}, {"site": "Ca2", "mean": 2.39, "tensor": [[2.57, -0.16, 0.05], [-0.1, 2.85, -0.06], [0.22, 0.21, 1.74]]}, {"site": "Ca3", "mean": 2.51, "tensor": [[1.9, 0.02, -0.02], [0.2, 2.93, -0.16], [-0.07, -0.16, 2.7]]}, {"site": "Ge1", "mean": 2.04, "tensor": [[1.72, -0.17, 0.51], [-0.33, 2.11, 0.5], [0.2, 0.27, 2.29]]}, {"site": "Ge2", "mean": 1.74, "tensor": [[1.17, -0.33, -0.42], [-0.36, 1.22, -0.24], [-0.11, 0.1, 2.83]]}, {"site": "P1", "mean": -2.98, "tensor": [[-2.58, -0.38, -0.38], [-0.22, -3.1, -0.55], [-0.38, -0.43, -3.25]]}, {"site": "P2", "mean": -2.69, "tensor": [[-2.76, -0.14, 0.27], [-0.15, -2.53, -0.41], [0.09, -0.54, -2.77]]}, {"site": "P3", "mean": -2.47, "tensor": [[-2.29, -0.34, 0.31], [-0.18, -2.12, -0.27], [0.52, -0.16, -3.01]]}, {"site": "P4", "mean": -2.98, "tensor": [[-2.87, 0.32, -0.33], [0.23, -3.17, 0.33], [-0.44, 0.45, -2.91]]}], "infrared_active_frequencies_cm-1": [67, 78, 106, 109, 113, 115, 121, 127, 134, 134, 139, 139, 142, 149, 153, 155, 155, 156, 165, 173, 179, 182, 190, 191, 201, 208, 213, 221, 225, 231, 235, 237, 240, 244, 250, 252, 269, 279, 283, 303, 305, 318, 320, 322, 325, 336, 343, 351, 355, 364, 371], "permittivity_that_each_adds": [0.0, 0.0, 0.01, 0.09, 0.01, 0.1, 0.02, 0.0, 0.0, 0.15, 0.12, 0.0, 0.03, 0.25, 0.01, 0.1, 0.0, 0.06, 0.01, 0.12, 0.29, 0.04, 0.56, 0.06, 0.0, 0.1, 0.02, 0.68, 0.0, 0.24, 0.08, 0.04, 0.04, 0.8, 0.7, 0.2, 0.13, 0.05, 0.11, 0.03, 0.1, 0.22, 0.02, 0.06, 0.02, 0.13, 0.27, 0.02, 0.28, 0.04, 0.1], "other_optical_frequencies_cm-1": [57, 70, 90, 99, 101, 110, 119, 124, 126, 129, 131, 132, 136, 138, 139, 148, 148, 151, 152, 154, 157, 158, 177, 185, 187, 195, 196, 203, 215, 216, 217, 227, 228, 238, 239, 240, 253, 254, 261, 261, 268, 286, 305, 305, 318, 320, 320, 328, 344, 345, 354, 356, 369, 370], "highest_polar_longitudinal_frequency_cm-1": 395}, "structure": {"cell": {"a": 7.127, "b": 17.474, "c": 7.056, "beta": 111.73}, "sites": [["Ca", "4e", 0.2157, 0.1831, 0.0117], ["Ca", "4e", 0.2571, 0.0607, 0.5115], ["Ca", "4e", 0.2622, 0.5596, 0.5043], ["Ge", "4e", 0.2092, 0.6259, 0.0303], ["Ge", "4e", 0.3187, 0.742, 0.9158], ["P", "4e", 0.0049, 0.5592, 0.7502], ["P", "4e", 0.0367, 0.6852, 0.224], ["P", "4e", 0.4905, 0.1974, 0.7731], ["P", "4e", 0.4998, 0.5661, 0.2448]], "relaxed_in": "r²SCAN", "starting_structure": "a measured one from the Crystallography Open Database"}, "ground_state": {"method": "r²SCAN", "program": "dft", "energy_above_hull_meV_per_atom": 0, "magnetic_order": "none"}, "notes_on_the_results": {"notes": ["The k-mesh may be coarse for the vibrations. It wasn't refined further, since a small error in their forces would change the static permittivity by under 4%.", "The least direct gap is only 1.07 eV in r²SCAN, whose gaps are usually too narrow, so the electronic permittivity and the figures that grow with it may be too large. In our tests r²SCAN's ε∞ was 7% above measurement in GaAs, but 29% in Cu₂O, whose band edge has d states.", "Of the 6.55 that the ions add to the mean permittivity, 0.80 comes from the vibration at 244 cm⁻¹ (kinetic energy 61% P and 32% Ca), 0.70 from that at 250 cm⁻¹ (59% P and 36% Ca) and 0.68 from that at 221 cm⁻¹ (52% Ca and 45% P). The lowest vibration that adds 0.1 or more is at 115 cm⁻¹ (48% Ge, 35% Ca and 17% P), and adds 0.10. The polar vibrations' mean frequency, weighted by what each adds and taken over inverse squares, is 208 cm⁻¹.", "The lowest optical vibration's kinetic energy is 52% Ge, 28% P and 19% Ca, and the highest one's 75% P and 21% Ge.", "The structure's symmetry forbids piezoelectricity.", "The remaining notes are on the crystal's structure and ground state.", "At its size, the gap in r²SCAN is typically 20 to 40% too narrow, by our tests, and can be under half the real one."]}, "run_times": {"this_property": ["r²SCAN DFPT Γ-point phonons, permittivity and Born charges with their ground state (36 atoms, 30 k-points, further k-points of its own for the field's response): 10 min on 16 vCPUs (AMD EPYC)."]}}